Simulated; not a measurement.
{"formula": "Cs2AgBiBr6", "space_group": "Fm-3m", "property": "the optical frequencies, with the atoms that move in each", "method": {"name": "lattice dynamics at Γ, starting from the crystal as relaxed in SCAN", "program": "VASP 6.6.1", "run_in": "SCAN", "as_run": ["VASP calculated the vibrations at Γ from displacements in SCAN, for the relaxed crystal."], "in_general": "The harmonic frequencies at the zone centre of the primitive cell are calculated in the ground state's own method and magnetic order, for a metal or an insulator. They leave out the longitudinal shift, anharmonicity and the rest of the zone, so they can't show that a crystal is stable. Against 15 or more crystals' measurements, r²SCAN's and HSE06's highest frequency was typically 2 or 3% off, more if soft. Our DFT code gives the force constants, or VASP the forces on displaced atoms, from which our own scripts take them. The scripts impose the crystal's symmetry and the acoustic sum rule, and find the modes."}, "notes": ["VASP calculated the vibrations at Γ from displacements in SCAN, for the relaxed crystal."], "caution": "Some of these results are doubtful; see the notes after them.", "values": {"lowest_optical_vibration_at_Γ_in_cm⁻¹": -12, "highest_vibration_at_Γ_without_the_longitudinal_shift_in_cm⁻¹": 174}, "structure": {"cell": {"a": 11.297}, "sites": [["Cs", "8c", 0.25, 0.25, 0.25], ["Ag", "4a", 0, 0, 0], ["Bi", "4b", 0.5, 0.5, 0.5], ["Br", "24e", 0.2475, 0, 0]], "relaxed_in": "SCAN", "starting_structure": "a calculated one from the Materials Project"}, "notes_on_the_results": {"notes": ["Optical vibrations at Γ in cm⁻¹, each with the element that has the largest share of its kinetic energy: 12i (×3, 100% Br), 35 (×3, 100% Cs), 36 (×3, 73% Cs), 44 (×3, 100% Br), 54 (×3, 64% Br), 69 (×3, 100% Br), 97 (×3, 57% Ag), 133 (×2, 100% Br), 140 (×3, 71% Br), 174 (100% Br). In a polar crystal these are the transverse frequencies.", "The lowest frequency is too near zero to tell whether the crystal would distort, since for such a vibration a real one under 20 cm⁻¹ can't be told from an imaginary one.", "With an imaginary vibration, no element's frequency in step with its copies is given, nor the root mean square of all."], "on_the_method": {"caveats": ["The lowest frequency is too near zero to tell whether the crystal would distort, since for such a vibration a real one under 20 cm⁻¹ can't be told from an imaginary one."]}}, "run_times": {"this_calculation": ["VASP, SCAN forces in one displaced cell for Γ phonons, 10 runs (10 atoms, 4×4×4 k-mesh): 1.8 to 2.9 min each on 16 vCPUs, summing to 23 min."]}}